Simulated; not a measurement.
{"formula": "RuPt7", "space_group": "Fm-3m", "property": "orbital make-up of the electronic states", "method": {"name": "r²SCAN, with Löwdin's projections of the states", "program": "our DFT code", "known_error": "In our tests on 61 crystals, our DFT code and VASP agreed within 0.05 eV on a centre and 1 point on a share nine times in ten, but another choice of orbitals often changes a share by 10 to 60% of itself, and typically moves a centre by 0.1 eV, or by 0.3 for an early metal's d and 0.7 for a metal's p."}, "notes": ["Our DFT code projects the states on free atoms' orbitals, made orthogonal by Löwdin's method, and our own script averages over energy, so counts and shares are approximate.", "A shell's centre is the mean energy of the middle 80% of its filled states, over all its element's atoms, and its marks are the means around their 10% and 90% points. Its count includes its share of the bonds, so a formally empty shell has one too.", "Energies are from the Fermi level, and states are counted down to −12 eV. A shell may have gaps between its marks, so its centre is a mean and needn't be a level. Weight in a distant band can pull a mark far out, and the centre too.", "Densities of states are of both spins, and are converged to about 5%, except beside narrow peaks and in dips. Those at the Fermi level are averaged over about 0.1 eV, so beside a steep edge they take in its tail.", "The rest of the states lies in shells that aren't named, such as most elements' outer s, or in no orbital, as between the atoms. Most metals' empty p shells aren't projected on, so their neighbours' counts and shares take in part of that weight.", "These states are calculated without spin–orbit coupling, which would split Pt 5d.", "The remaining notes are on the crystal's structure and ground state.", "The magnetic orders were compared without spin–orbit coupling, which is strong on Ru, and can change which is lowest.", "r²SCAN can give a metal moments that are too large, or that the real one lacks, and can choose the wrong order."], "caution": "The crystal's structure or ground state is in some doubt; see the notes after the results.", "structure": {"cell": {"a": 7.86}, "sites": [["Ru", "4a", 0, 0, 0], ["Pt", "4b", 0.5, 0.5, 0.5], ["Pt", "24d", 0, 0.25, 0.25]], "relaxed_in": "r²SCAN", "starting_structure": "a calculated one from the Alexandria database"}, "values": {"filled_shells": {"Ru 4d": {"electrons_per_atom": 7.1, "centre_eV": -2.9, "lower_mark_eV": -6.0, "upper_mark_eV": -0.5}, "Pt 5d": {"electrons_per_atom": 8.9, "centre_eV": -3.55, "lower_mark_eV": -6.2, "upper_mark_eV": -0.7}}, "states_at_the_fermi_level_per_eV_per_atom": 1.49, "mean_states_per_eV_per_atom_in_ranges_from_the_fermi_level": {"−1.5 to 0 eV": 1.22, "−0.3 to 0 eV": 1.53, "0 to 0.3 eV": 1.13, "0 to 1.5 eV": 0.7}, "shares_at_the_fermi_level_percent": {"Pt 5d": 85, "Ru 4d": 11, "the rest": 4}, "states_at_the_fermi_level_per_eV_per_atom_of_its_element": {"Ru 4d": 1.36, "Pt 5d": 1.44}}, "ground_state": {"method": "r²SCAN", "program": "our DFT code", "energy_above_hull_meV_per_atom": 35, "magnetic_order": "antiferromagnetic"}, "notes_on_the_results": {"notes": ["Within 1.5 eV of the Fermi level the density of states, per eV and atom and averaged over about 0.1 eV, is highest (1.55) at −0.10 eV. Within 1.5 eV of the Fermi level it is lowest (0.32) at +1.35 eV.", "The remaining notes are on the crystal's structure and ground state.", "In its magnetic order, a distortion strains the crystal by up to 0.3%, which is averaged out in the structure that is given."]}, "run_times": {"this_property": ["Our DFT code, r²SCAN single point with density of states (16 atoms, 245 k-points, 1,296-point k-mesh for the density of states, spin-polarised): 51 s on 16 vCPUs (AMD EPYC)."]}}